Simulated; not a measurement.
{"formula": "Am2Ta2O7", "space_group": "Fd-3m", "property": "orbital make-up of the electronic states", "method": {"name": "r²SCAN, with Löwdin's projections of the states", "program": "our DFT code", "known_error": "In our tests on 61 crystals, our DFT code and VASP agreed within 0.05 eV on a centre and 1 point on a share nine times in ten, but another choice of orbitals often changes a share by 10 to 60% of itself, and typically moves a centre by 0.1 eV, or by 0.3 for an early metal's d and 0.7 for a metal's p."}, "notes": ["Our DFT code projects the states on free atoms' orbitals, made orthogonal by Löwdin's method, and our own script averages over energy, so counts and shares are approximate.", "A shell's centre is the mean energy of the middle 80% of its filled states, over all its element's atoms, and its marks are the means around their 10% and 90% points. Its count includes its share of the bonds, so a formally empty shell has one too.", "What a shell has below the lowest energy that is counted, as in the 2s bands of N, O and F, is left out, so its count can be short.", "Energies are from the Fermi level, and states are counted down to −12 eV. A shell may have gaps between its marks, so its centre is a mean and needn't be a level. Weight in a distant band can pull a mark far out, and the centre too.", "In reality the 5f states of Am are much changed by spin–orbit coupling and by correlation, which are left out, so their figures are only a rough guide.", "Densities of states are of both spins, and are converged to about 5%, except beside narrow peaks and in dips. Those at the Fermi level are averaged over about 0.1 eV, so beside a steep edge they take in its tail.", "The rest of the states lies in shells that aren't named, such as most elements' outer s, or in no orbital, as between the atoms. Most metals' empty p shells aren't projected on, so their neighbours' counts and shares take in part of that weight.", "The d shell of Am is wide enough to take in part of the neighbours' states, so its weight in the filled states and at the Fermi level can be too high.", "These states are calculated without spin–orbit coupling, which would split Ta 5d.", "The remaining notes are on the crystal's structure and ground state.", "Nearly all the compounds of Am from which the hull is built are copies of like elements' compounds, so a missing competing phase is likelier than usual.", "A partly filled 5f shell has several states in r²SCAN, and a calculation can end in one that is up to 0.1 eV per atom above the lowest, with another gap and another ranking of the magnetic orders. In our tests against measurement, r²SCAN bound trivalent americium too weakly, by about 0.8 eV for each Am atom, and tetravalent by 0.4. So it can make americium divalent where it really isn't.", "The ground state's moments on americium are the spins alone, without the orbital moments that spin–orbit coupling brings. In trivalent americium, the usual kind, the orbital moment cancels the spin, so americium may really have no moment.", "r²SCAN puts the filled 5f levels of americium too high and the empty ones too low, which can close a gap, and then makes its magnetic order unreliable.", "Without a U, r²SCAN can turn an insulating oxide or halide with moments into a metal.", "r²SCAN can give a metal moments that are too large, or that the real one lacks, and can choose the wrong order."], "structure": {"origin_choice": 2, "cell": {"a": 10.625}, "sites": [["Am", "16c", 0, 0, 0], ["Ta", "16d", 0.5, 0.5, 0.5], ["O", "8a", 0.125, 0.125, 0.125], ["O", "48f", 0.4334, 0.125, 0.125]], "relaxed_in": "r²SCAN", "starting_structure": "a guess, made by putting other elements into another crystal's structure, with its cell estimated from like compounds, by learned potentials and a fit to DFT's volumes"}, "values": {"filled_shells": {"Am 6d": {"electrons_per_atom": 1.0, "centre_eV": -6.28, "lower_mark_eV": -8.4, "upper_mark_eV": -2.7}, "Am 5f": {"electrons_per_atom": 6.7, "centre_eV": -0.78, "lower_mark_eV": -1.6, "upper_mark_eV": -0.4}, "Ta 5d": {"electrons_per_atom": 2.4, "centre_eV": -7.52, "lower_mark_eV": -9.2, "upper_mark_eV": -2.1}, "O 2p": {"electrons_per_atom": 4.8, "centre_eV": -6.52, "lower_mark_eV": -8.8, "upper_mark_eV": -5.1}}, "states_at_the_fermi_level_per_eV_per_atom": 0.56, "mean_states_per_eV_per_atom_in_ranges_from_the_fermi_level": {"−1.5 to 0 eV": 0.85, "−0.3 to 0 eV": 0.47, "0 to 0.3 eV": 0.7, "0 to 1.5 eV": 0.56}, "shares_at_the_fermi_level_percent": {"Ta 5d": 46, "Am 5f": 38, "O 2p": 11, "Am 6d": 3, "the rest": 3}, "states_at_the_fermi_level_per_eV_per_atom_of_its_element": {"Am 6d": 0.1, "Am 5f": 1.17, "Ta 5d": 1.42, "O 2p": 0.095}}, "ground_state": {"method": "r²SCAN", "program": "our DFT code", "energy_above_hull_meV_per_atom": 26, "magnetic_order": "ferromagnetic"}, "notes_on_the_results": {"notes": ["Within 1.5 eV of the Fermi level the density of states, per eV and atom and averaged over about 0.1 eV, is highest (2.50) at −0.70 eV. It stays above half of that from −0.97 to −0.58 eV. Unaveraged, it is under 0.002, as in a gap or a very light band, from about −4.34 to −1.14 eV.", "The remaining notes are on the crystal's structure and ground state.", "The crystal lies 26 meV per atom above another structure of this formula, one built by analogy with a form of Eu₂Ta₂O₇, in space group Cmcm."]}, "run_times": {"this_property": ["Our DFT code, r²SCAN single point with density of states (22 atoms, 6×6×6 k-mesh, 11×11×11 k-mesh for the density of states, spin-polarised): 67 s on 16 vCPUs (Intel Xeon)."]}}